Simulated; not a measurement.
{"case": "Cl as an interstitial at the interface of NiSi₂(110) on Si(110)", "method": "The results below are calculated by density functional theory, and not measured. Each follows the name of its functional. The learned potential PET-MAD relaxed 217 starting structures. From its lowest, the roomiest holes and displacements of the best, r²SCAN in our DFT code (PAW, 500 eV, Gaussian smearing of 0.1 eV) relaxed 39 to 0.02 eV/Å on a shifted 3×3 k-mesh, and gave the listed sites' values on 6×5. The slab has a dipole correction. Its two ends are held, at the distance that PET-MAD's relaxation or else the clean cell gave, unless r²SCAN's stress across it was over 0.3 GPa and so reset that. HSE06, also in our DFT code, ran on the whole cell at r²SCAN's structures. Its value is its difference from r²SCAN on 4×3, added to r²SCAN's. Taking that on 3×3 instead moves the energies and shifts that are given by up to 0.03 eV. For 4 of HSE06's sites our DFT code warned that a state with a gap or unpaired electrons might lie lower, which wasn't pursued. Band edges are the bulk crystal's in the same functional, placed in the cell by the potential at its atoms. For the lower density, only each region's lowest site, and any undistorted rival of a distorted one, were relaxed again by r²SCAN in a wider cell, with spin where they had it and values on 3×3. The meshes leave a change of under about 0.03 eV between the densities unresolved. A site has spin only where a moment is given. Nothing has spin–orbit coupling.", "check_against_measurements": "This method failed its check against measurements: r²SCAN missed 14 segregation and partition energies at silicides and germanides by 0.46 eV (root mean square), against 0.28 eV for guessing zero, though nearly all of those rest on one study each and about half weren't at equilibrium. Its shifts at the lowest site missed 22 measured changes in the effective barrier, mostly at unknown densities of dopant, by 0.26 eV, against 0.29 eV for guessing no change, and had the right sign for only 11 of the 15 that were 0.1 eV or more. No measurement tested the segregation energy from the semiconductor's interior, which site is lowest, the barriers themselves, or any value in HSE06 or at the lower density.", "numerical_checks": "In 24 cases at contacts, r²SCAN single points in VASP came within 0.08 eV of our DFT code's for one segregation energy each and any shift, and a finer k-mesh moved those by up to 0.04 eV. A longer search found no lower site for that energy but for a form of Se in Si that only a dense sheet can take. A slab thinner by a fifth moved four dopants' energies at one contact by up to 0.07 eV from the semiconductor's interior and 0.13 eV from the metal's.", "limits": "This is one ordered interface at 0 K, with one dopant atom in each cell. It has no steps, dislocations, vacancies, clusters or second phases, which can dominate a real sample, and nothing tests whether so much of the dopant would dissolve.", "interface": "Calculated figures here are r²SCAN's, unless another method is named. NiSi₂ (fluorite type, space group Fm-3m, with a = 5.39 Å before straining) is laid with its (110) face on Si(110), and its [0 0 1] direction along the semiconductor's [0 0 1]. The semiconductor has r²SCAN's own lattice, and the contact is strained to fit it, by +1.1% both along that direction and across it. That leaves it under a mean tension of 2.0 GPa, which a relaxed film lacks. That stress lowers a dopant's energy inside the contact by about 0.06 eV for each 5 Å³ that it adds, and does the opposite for one that shrinks the crystal. The Si ends in a plane of 6 Si. The next plane has 6 Si and 3 Ni, and the one over it 6 Si and 3 Ni. The bonds from the semiconductor to the contact, up to 1.2 times the sum of the covalent radii, are 6 Si–Si of 2.37 to 2.61 Å and 3 Si–Ni of 2.37 Å. The slab has 29 Å of the semiconductor under 15 Å of the contact. The contact's far face is held on the strained crystal's sites, and is bare. Hydrogen closes every bond of the semiconductor's far face. The learned potential PET-MAD searched over where each crystal ends and how the two lie, with single atoms of Ni and Si added or removed, and r²SCAN relaxed 10 of its lowest structures. The lowest of those was taken. Short anneals with that potential then found no lower arrangement of the same atoms. The search may have missed a lower structure, and kept only abrupt ones, so any mixing or further reaction of the two crystals is left out. The structure wasn't compared with a measured one.", "definitions": "The segregation energy is that of the cell with Cl on the lowest site found at the interface, less that with it on the lowest found in one side's interior, both as an interstitial. It is negative where the dopant prefers the interface, which reaches from about 3.9 Å under the boundary to 3.8 Å over it. The boundary is the height at which Si, below, meets NiSi₂. The energies in sites count from that lowest site at the interface. Every cell is neutral and has one dopant, so in an interior too the dopants form a sheet. Its carriers can pass to the other side, 1 to 2 nm away, so that reference isn't a bulk crystal's at a set Fermi level. The shift is the doped cell's barrier for electrons less the clean cell's, from the electrostatic potential at the deep atoms of each side, so that it includes any band bending in the first 1 to 2 nm. The barrier for holes changes by as much the other way. A barrier lies between the Fermi level and a band edge of bulk Si, and is negative where the Fermi level is in that band. Cl was also tried in place of Ni or Si, with DFT only where the potential put that near the lowest. Sites that replace different atoms are compared at the chemical potentials that the crystals Si and NiSi₂ set.", "warnings": ["Some of these results are doubtful; see the notes after them."], "dopant_density_in_1e14_per_cm2": 1.59, "segregation_energy_eV": {"from the interior of Si": {"r2SCAN": -0.76, "HSE06": -0.89}, "from the interior of NiSi₂": {"r2SCAN": -3.52, "HSE06": -3.32}}, "electron_barrier_shift_eV": {"r2SCAN": 0.1, "HSE06": 0.14}, "lowest_site_at_the_interface": {"relaxed_in": "r2SCAN", "place": "the interface", "sort": "as an interstitial", "height_over_the_boundary_A": -0.8, "neighbours": "1 Si at 2.14 Å and 1 Ni at 2.15 Å", "largest_move_of_another_atom_A": 0.8}, "partition_energy_eV": {"inside NiSi₂ less inside Si": {"r2SCAN": 2.75, "HSE06": 2.43}}, "barriers_eV": {"r2SCAN": {"clean": {"for electrons": 0.33, "for holes": 0.45}, "doped": {"for electrons": 0.43, "for holes": 0.35}}, "HSE06": {"clean": {"for electrons": 0.46, "for holes": 0.69}, "doped": {"for electrons": 0.6, "for holes": 0.55}}}, "at_a_lower_density_in_r2SCAN": {"dopant_density_in_1e14_per_cm2": 0.8, "segregation_energy_eV": {"from the interior of Si": -0.78, "from the interior of NiSi₂": -3.67}, "electron_barrier_shift_eV": 0.05, "neighbours_at_the_interface": "1 Si at 2.14 Å and 1 Ni at 2.15 Å"}, "over_all_sorts_of_site_in_r2SCAN": {"lowest_sort": {"at the interface": "in place of Si", "inside Si": "as an interstitial", "inside NiSi₂": "in place of Si"}, "segregation_energy_eV": {"from the interior of Si": -1.8, "from the interior of NiSi₂": -2.11}, "electron_barrier_shift_eV": -0.21}, "sites": [{"relaxed_in": "r2SCAN", "place": "the interior of Si", "sort": "as an interstitial", "height_over_the_boundary_A": -17.2, "neighbours": "2 Si at 2.19 Å", "largest_move_of_another_atom_A": 0.8, "counts_as_the_interface": false, "energy_eV": {"r2SCAN": 0.77}, "raises_the_upper_ends_levels_against_the_lowers_by_eV": {"r2SCAN": 0.39}}, {"relaxed_in": "r2SCAN", "place": "the interior of Si", "sort": "as an interstitial", "height_over_the_boundary_A": -15.7, "neighbours": "2 Si at 2.17 to 2.19 Å", "largest_move_of_another_atom_A": 0.8, "counts_as_the_interface": false, "energy_eV": {"r2SCAN": 0.76, "HSE06": 0.89}, "raises_the_upper_ends_levels_against_the_lowers_by_eV": {"r2SCAN": 0.36}}, {"relaxed_in": "r2SCAN", "place": "the interface", "sort": "as an interstitial", "height_over_the_boundary_A": -2.2, "neighbours": "2 Si at 2.12 to 2.28 Å", "largest_move_of_another_atom_A": 0.8, "counts_as_the_interface": true, "energy_eV": {"r2SCAN": 0.13, "HSE06": 0.04}, "electron_barrier_shift_eV": {"r2SCAN": -0.09, "HSE06": -0.13}}, {"relaxed_in": "r2SCAN", "place": "the first atomic layer of Si", "sort": "in place of Si", "height_over_the_boundary_A": -1.9, "neighbours": "1 Si at 2.08 Å", "replaces_atom": 89, "moved_off_that_site_A": 0.9, "counts_as_the_interface": true, "energy_eV": {"r2SCAN": -0.9}, "electron_barrier_shift_eV": {"r2SCAN": -0.03}}, {"relaxed_in": "r2SCAN", "place": "the first atomic layer of Si", "sort": "in place of Si", "height_over_the_boundary_A": -1.7, "neighbours": "1 Si at 2.10 Å", "replaces_atom": 90, "moved_off_that_site_A": 0.8, "counts_as_the_interface": true, "energy_eV": {"r2SCAN": -1.04, "HSE06": -0.97}, "electron_barrier_shift_eV": {"r2SCAN": -0.21, "HSE06": -0.27}}, {"relaxed_in": "r2SCAN", "place": "the interface", "sort": "as an interstitial", "height_over_the_boundary_A": -1.6, "neighbours": "2 Si at 2.18 Å", "largest_move_of_another_atom_A": 0.8, "counts_as_the_interface": true, "energy_eV": {"r2SCAN": 0.18}, "electron_barrier_shift_eV": {"r2SCAN": -0.11}}, {"relaxed_in": "r2SCAN", "place": "the interface", "sort": "as an interstitial", "height_over_the_boundary_A": -0.8, "neighbours": "1 Si at 2.14 Å and 1 Ni at 2.15 Å", "largest_move_of_another_atom_A": 0.8, "counts_as_the_interface": true, "energy_eV": {"r2SCAN": 0.0, "HSE06": 0.0}, "electron_barrier_shift_eV": {"r2SCAN": 0.1, "HSE06": 0.14}}, {"relaxed_in": "r2SCAN", "place": "the interface", "sort": "as an interstitial", "height_over_the_boundary_A": -0.1, "neighbours": "1 Si at 2.15 Å and 1 Ni at 2.17 Å", "largest_move_of_another_atom_A": 0.8, "counts_as_the_interface": true, "energy_eV": {"r2SCAN": 0.18}, "electron_barrier_shift_eV": {"r2SCAN": 0.03}}, {"relaxed_in": "r2SCAN", "place": "the interior of NiSi₂", "sort": "in place of Si", "height_over_the_boundary_A": 8.5, "neighbours": "3 Ni at 2.27 to 2.40 Å and 1 Si at 2.52 Å", "replaces_atom": 135, "moved_off_that_site_A": 0.7, "counts_as_the_interface": false, "energy_eV": {"r2SCAN": 1.07}}, {"relaxed_in": "r2SCAN", "place": "the interior of NiSi₂", "sort": "in place of Si", "height_over_the_boundary_A": 8.5, "neighbours": "3 Ni at 2.27 to 2.32 Å and 1 Si at 2.51 Å", "replaces_atom": 135, "moved_off_that_site_A": 0.7, "counts_as_the_interface": false, "energy_eV": {"r2SCAN": 1.1}}, {"relaxed_in": "r2SCAN", "place": "the interior of NiSi₂", "sort": "as an interstitial", "height_over_the_boundary_A": 9.5, "neighbours": "1 Ni at 2.09 Å and 2 Si at 2.14 Å", "largest_move_of_another_atom_A": 0.8, "counts_as_the_interface": false, "energy_eV": {"r2SCAN": 3.55}}, {"relaxed_in": "r2SCAN", "place": "the interior of NiSi₂", "sort": "as an interstitial", "height_over_the_boundary_A": 10.0, "neighbours": "1 Ni at 2.09 Å and 2 Si at 2.14 Å", "largest_move_of_another_atom_A": 0.7, "counts_as_the_interface": false, "energy_eV": {"r2SCAN": 3.52, "HSE06": 3.32}}], "change_in_an_electrons_potential_energy": {"about": "In r²SCAN, with the dopant on that lowest site: the median over the other atoms in slices of 4 Å, against the deep atoms of Si.", "height_over_the_boundary_A": [-29, -25, -21, -17, -14, -10, -6, -2, 2, 6, 9, 13, 16], "eV": [0.0, 0.0, 0.0, 0.0, 0.0, -0.01, -0.01, -0.05, -0.06, -0.1, -0.1, -0.1, -0.1]}, "structures": {"about": "Cartesian positions in Å, both relaxed in r²SCAN. The doped one has the lowest site at the interface, and began from PET-MAD's relaxed structure. Atoms count from 1.", "cell": [[3.8496, 5.4442, 0.0], [-7.6993, 5.4442, 0.0], [0.0, 0.0, 60.1069]], "boundary_z": 37.58, "held_atoms": [1, 2, 3, 4, 13, 14, 15, 16, 25, 26, 27, 28, 37, 38, 39, 40, 41, 42, 142, 143, 144, 145, 146, 147, 160, 161, 162, 163, 164, 165, 178, 179, 180, 181, 182, 183], "clean": ["Si -1.930 8.170 7.656", "Si -3.856 4.066 7.655", "Si -3.855 5.438 9.564", "Si -1.930 6.798 9.565", "Si -1.926 8.160 11.488", "Si -3.850 4.078 11.488", "Si -3.847 5.438 13.412", "Si -1.922 6.801 13.412", "Si -1.918 8.161 15.338", "Si -3.843 4.079 15.338", "Si -3.839 5.440 17.263", "Si -1.914 6.802 17.264", "Si 1.919 2.726 7.656", "Si -3.855 9.510 7.656", "Si 3.844 5.438 9.565", "Si -5.780 6.798 9.564", "Si 1.924 2.716 11.488", "Si -3.850 9.522 11.488", "Si 3.852 5.438 13.412", "Si -5.771 6.801 13.412", "Si 1.932 2.717 15.338", "Si -3.843 9.523 15.338", "Si 3.860 5.440 17.263", "Si -5.764 6.802 17.264", "Si -1.930 2.726 7.655", "Si -0.006 4.066 7.656", "Si -0.006 5.438 9.565", "Si 1.919 6.797 9.564", "Si -1.926 2.715 11.487", "Si -0.001 4.077 11.488", "Si 0.003 5.438 13.412", "Si 1.928 6.801 13.412", "Si -1.918 2.717 15.337", "Si 0.007 4.079 15.338", "Si 0.011 5.440 17.263", "Si 1.936 6.802 17.263", "H -1.930 7.302 6.440", "H -3.857 4.933 6.439", "H -5.780 7.303 6.439", "H -3.855 10.377 6.439", "H -1.929 1.858 6.439", "H -0.006 4.934 6.439", "Si -1.910 8.162 19.189", "Si -3.835 4.080 19.189", "Si -3.831 5.441 21.114", "Si -1.906 6.803 21.115", "Si -1.902 8.164 23.040", "Si -3.827 4.082 23.039", "Si -3.823 5.442 24.963", "Si -1.898 6.805 24.966", "Si -1.895 8.165 26.892", "Si -3.819 4.083 26.888", "Si -3.815 5.444 28.812", "Si -1.890 6.806 28.819", "Si -1.886 8.167 30.746", "Si -3.811 4.084 30.735", "Si 1.939 2.718 19.189", "Si -3.835 9.525 19.189", "Si 3.868 5.441 21.114", "Si -5.756 6.803 21.115", "Si 1.947 2.720 23.040", "Si -3.827 9.526 23.039", "Si 3.876 5.442 24.964", "Si -5.748 6.805 24.966", "Si 1.955 2.721 26.892", "Si -3.819 9.527 26.888", "Si 3.884 5.444 28.812", "Si -5.740 6.806 28.819", "Si 1.963 2.723 30.746", "Si -3.811 9.528 30.735", "Si -1.910 2.718 19.189", "Si 0.015 4.080 19.189", "Si 0.019 5.441 21.114", "Si 1.944 6.803 21.115", "Si -1.902 2.720 23.040", "Si 0.023 4.082 23.039", "Si 0.026 5.442 24.964", "Si 1.951 6.805 24.966", "Si -1.895 2.721 26.892", "Si 0.030 4.083 26.888", "Si 0.034 5.444 28.812", "Si 1.959 6.806 28.819", "Si -1.886 2.723 30.746", "Si 0.039 4.084 30.735", "Si -3.807 5.452 32.651", "Si -1.882 6.806 32.673", "Si -1.878 8.170 34.596", "Si -3.802 4.075 34.555", "Si -3.806 5.462 36.470", "Si -1.880 6.888 36.571", "Si -3.816 4.119 38.434", "Ni -1.894 8.180 38.553", "Si -3.820 6.965 38.587", "Ni -3.821 5.501 40.384", "Si -5.748 4.171 40.319", "Si -5.744 6.857 40.415", "Ni -1.900 8.260 42.276", "Si -3.824 6.905 42.245", "Si -3.822 9.593 42.256", "Si 3.893 5.452 32.651", "Si -5.732 6.806 32.673", "Si 1.972 2.726 34.596", "Si -3.802 9.519 34.555", "Si 0.044 0.018 36.470", "Si -5.730 6.888 36.571", "Si -3.816 9.563 38.434", "Ni 1.956 2.736 38.553", "Si 0.030 1.521 38.587", "Ni 0.028 0.057 40.383", "Si 1.951 4.171 40.319", "Si -1.894 1.413 40.415", "Ni 1.950 2.816 42.276", "Si 0.026 1.461 42.245", "Si 0.027 4.149 42.256", "Si 0.043 5.452 32.651", "Si 1.968 6.806 32.673", "Si -1.878 2.726 34.596", "Si 0.047 4.075 34.555", "Si 0.044 5.462 36.470", "Si -1.880 1.443 36.571", "Si 0.034 4.119 38.434", "Ni -1.894 2.736 38.553", "Si 0.030 6.965 38.587", "Ni 0.028 5.501 40.384", "Si -1.898 4.171 40.319", "Si -1.894 6.857 40.415", "Ni -1.900 2.816 42.276", "Si 0.026 6.905 42.245", "Si -3.822 4.149 42.256", "Ni 0.026 5.546 44.134", "Si -1.899 4.193 44.146", "Si -1.896 6.887 44.160", "Ni -1.894 2.823 46.050", "Si 0.030 6.910 46.032", "Si -3.815 4.171 46.030", "Ni 0.039 5.539 47.912", "Si -1.888 4.186 47.941", "Si -1.884 6.889 47.935", "Ni -1.880 2.807 49.835", "Si 0.043 6.892 49.826", "Si -3.804 4.172 49.820", "Ni 0.048 5.527 51.719", "Si -1.877 4.179 51.719", "Si -1.877 6.875 51.719", "Ni -1.876 2.805 53.607", "Si 0.049 6.901 53.607", "Si -3.801 4.153 53.607", "Ni 0.026 0.102 44.134", "Si 1.950 4.193 44.146", "Si -1.896 1.443 44.160", "Ni 1.956 2.823 46.050", "Si 0.030 1.466 46.032", "Si 0.034 4.171 46.030", "Ni 0.039 0.095 47.912", "Si 1.962 4.186 47.941", "Si -1.884 1.445 47.935", "Ni 1.969 2.807 49.835", "Si 0.043 1.447 49.826", "Si 0.045 4.173 49.820", "Ni 0.048 0.083 51.719", "Si 1.972 4.179 51.719", "Si -1.877 1.431 51.719", "Ni 1.974 2.805 53.607", "Si 0.049 1.457 53.607", "Si 0.049 4.153 53.607", "Ni -3.823 5.546 44.134", "Si -5.749 4.193 44.146", "Si -5.745 6.887 44.160", "Ni -1.894 8.267 46.050", "Si -3.820 6.910 46.032", "Si -3.815 9.616 46.030", "Ni -3.811 5.539 47.912", "Si -5.737 4.186 47.941", "Si -5.733 6.889 47.935", "Ni -1.880 8.252 49.835", "Si -3.806 6.892 49.826", "Si -3.804 9.617 49.820", "Ni -3.802 5.527 51.719", "Si -5.727 4.179 51.719", "Si -5.727 6.875 51.719", "Ni -1.876 8.249 53.607", "Si -3.801 6.901 53.607", "Si -3.801 9.598 53.607"], "doped": ["Si -1.930 8.170 7.317", "Si -3.856 4.066 7.317", "Si -3.855 5.438 9.225", "Si -1.930 6.798 9.226", "Si -1.928 8.158 11.149", "Si -3.853 4.074 11.147", "Si -3.851 5.433 13.072", "Si -1.926 6.794 13.071", "Si -1.924 8.153 14.995", "Si -3.849 4.070 14.997", "Si -3.847 5.428 16.922", "Si -1.922 6.789 16.918", "Si 1.919 2.726 7.317", "Si -3.855 9.510 7.317", "Si 3.844 5.438 9.226", "Si -5.780 6.798 9.226", "Si 1.922 2.713 11.150", "Si -3.853 9.519 11.149", "Si 3.848 5.433 13.074", "Si -5.775 6.794 13.074", "Si 1.926 2.708 15.000", "Si -3.849 9.514 14.999", "Si 3.852 5.428 16.926", "Si -5.771 6.790 16.926", "Si -1.930 2.726 7.317", "Si -0.006 4.066 7.317", "Si -0.006 5.438 9.226", "Si 1.919 6.797 9.225", "Si -1.928 2.713 11.149", "Si -0.003 4.074 11.149", "Si -0.001 5.432 13.074", "Si 1.924 6.794 13.074", "Si -1.924 2.708 15.001", "Si 0.001 4.070 15.000", "Si 0.003 5.428 16.927", "Si 1.928 6.790 16.926", "H -1.930 7.302 6.101", "H -3.857 4.933 6.100", "H -5.780 7.303 6.100", "H -3.855 10.377 6.101", "H -1.929 1.858 6.100", "H -0.006 4.934 6.101", "Si -1.920 8.148 18.840", "Si -3.845 4.065 18.846", "Si -3.842 5.424 20.772", "Si -1.918 6.784 20.760", "Si -1.916 8.144 22.678", "Si -3.841 4.060 22.695", "Si -3.838 5.419 24.620", "Si -1.913 6.778 24.590", "Si -1.913 8.141 26.497", "Si -3.838 4.054 26.544", "Si -3.836 5.412 28.469", "Si -1.910 6.767 28.391", "Si -1.914 8.144 30.269", "Si -3.840 4.046 30.394", "Si 1.930 2.703 18.854", "Si -3.845 9.510 18.851", "Si 3.856 5.424 20.779", "Si -5.767 6.785 20.780", "Si 1.934 2.698 22.710", "Si -3.841 9.506 22.704", "Si 3.859 5.420 24.634", "Si -5.763 6.781 24.638", "Si 1.939 2.692 26.572", "Si -3.838 9.503 26.560", "Si 3.861 5.418 28.494", "Si -5.758 6.775 28.505", "Si 1.949 2.679 30.448", "Si -3.838 9.505 30.423", "Si -1.920 2.704 18.854", "Si 0.006 4.066 18.853", "Si 0.008 5.423 20.781", "Si 1.932 6.787 20.781", "Si -1.916 2.700 22.711", "Si 0.011 4.061 22.709", "Si 0.013 5.418 24.638", "Si 1.936 6.784 24.641", "Si -1.911 2.696 26.574", "Si 0.017 4.057 26.571", "Si 0.021 5.413 28.503", "Si 1.941 6.785 28.511", "Si -1.906 2.700 30.452", "Si 0.033 4.048 30.444", "Si -3.836 5.396 32.330", "Si -1.902 6.709 32.092", "Si -1.918 8.118 33.897", "Si -3.850 4.044 34.280", "Si -3.889 5.424 36.324", "Si -1.914 6.511 35.634", "Si -3.758 4.205 38.452", "Ni -1.933 8.338 38.742", "Si -3.827 6.937 38.603", "Ni -3.821 5.516 40.435", "Si -5.783 4.261 40.445", "Si -5.763 6.883 40.361", "Ni -1.915 8.256 42.318", "Si -3.834 6.912 42.276", "Si -3.844 9.601 42.237", "Si 3.853 5.432 32.362", "Si -5.752 6.773 32.400", "Si 1.952 2.676 34.356", "Si -3.832 9.499 34.271", "Si 0.007 0.008 36.287", "Si -5.776 6.901 36.414", "Si -3.927 9.662 38.423", "Ni 1.925 2.719 38.463", "Si -0.002 1.513 38.516", "Ni -0.032 0.119 40.376", "Si 1.923 4.154 40.275", "Si -1.951 1.445 40.359", "Ni 1.939 2.805 42.246", "Si -0.005 1.481 42.237", "Si 0.004 4.138 42.239", "Si 0.041 5.405 32.379", "Si 1.941 6.807 32.406", "Si -1.891 2.717 34.369", "Si 0.051 4.067 34.359", "Si 0.073 5.464 36.343", "Si -1.876 1.476 36.406", "Si -0.006 4.119 38.353", "Ni -1.915 2.734 38.465", "Si -0.023 6.943 38.575", "Ni 0.009 5.463 40.364", "Si -1.909 4.149 40.287", "Si -1.901 6.861 40.433", "Ni -1.938 2.811 42.257", "Si 0.004 6.889 42.235", "Si -3.844 4.152 42.279", "Ni 0.010 5.530 44.129", "Si -1.919 4.187 44.136", "Si -1.910 6.878 44.180", "Ni -1.903 2.814 46.038", "Si 0.021 6.903 46.025", "Si -3.824 4.163 46.041", "Ni 0.037 5.538 47.909", "Si -1.890 4.181 47.933", "Si -1.888 6.884 47.945", "Ni -1.878 2.808 49.832", "Si 0.045 6.890 49.824", "Si -3.804 4.170 49.824", "Ni 0.048 5.527 51.719", "Si -1.877 4.179 51.719", "Si -1.877 6.875 51.719", "Ni -1.876 2.805 53.607", "Si 0.049 6.901 53.607", "Si -3.801 4.153 53.607", "Ni 0.015 0.098 44.118", "Si 1.937 4.186 44.129", "Si -1.915 1.436 44.146", "Ni 1.951 2.818 46.037", "Si 0.021 1.461 46.021", "Si 0.026 4.165 46.028", "Ni 0.037 0.092 47.906", "Si 1.959 4.184 47.932", "Si -1.885 1.441 47.932", "Ni 1.970 2.808 49.830", "Si 0.043 1.446 49.823", "Si 0.046 4.171 49.820", "Ni 0.048 0.083 51.719", "Si 1.972 4.179 51.719", "Si -1.877 1.431 51.719", "Ni 1.974 2.805 53.607", "Si 0.049 1.457 53.607", "Si 0.049 4.153 53.607", "Ni -3.838 5.541 44.160", "Si -5.761 4.194 44.169", "Si -5.755 6.885 44.145", "Ni -1.900 8.262 46.065", "Si -3.827 6.909 46.044", "Si -3.822 9.613 46.023", "Ni -3.813 5.535 47.918", "Si -5.740 4.184 47.948", "Si -5.736 6.886 47.930", "Ni -1.880 8.251 49.841", "Si -3.806 6.890 49.828", "Si -3.805 9.615 49.820", "Ni -3.802 5.527 51.719", "Si -5.727 4.179 51.719", "Si -5.727 6.875 51.719", "Ni -1.876 8.249 53.607", "Si -3.801 6.901 53.607", "Si -3.801 9.598 53.607", "Cl -1.956 8.420 36.593"]}, "notes_on_the_results": {"warnings": ["At the interface r²SCAN puts Cl 1.04 eV lower in place of Si, so the main values aren't those of its lowest site.", "Inside NiSi₂, r²SCAN puts Cl 2.45 eV lower in place of Si, so the main value from there isn't counted from its lowest site."]}, "run_times": ["r²SCAN relaxation in our DFT code, 58 runs (183 to 184 atoms): 129 to 892 s each on 16 vCPUs (AMD EPYC, Intel Xeon).", "search of the dopant's sites with the learned potential PET-MAD (183 atoms): 1,194 s on 16 vCPUs (AMD EPYC).", "r²SCAN single point in our DFT code, 28 runs (2 to 184 atoms): 3 to 617 s each on 16 vCPUs (AMD EPYC).", "run in our DFT code that needed a larger machine, 4 runs (184 atoms): 469 to 2,463 s each on 16 vCPUs (AMD EPYC).", "r²SCAN relaxation in our DFT code, 9 runs (184 to 367 atoms): 145 to 1,622 s each on 32 vCPUs (AMD EPYC).", "HSE06 single point in our DFT code, 12 runs (183 to 184 atoms): 329 to 500 s each on 32 vCPUs (AMD EPYC).", "HSE06 single point in our DFT code (2 atoms): 7 s on 16 vCPUs (AMD EPYC).", "r²SCAN single point in our DFT code, 4 runs (366 to 367 atoms): 187 to 566 s each on 32 vCPUs (AMD EPYC).", "r²SCAN band edges of a bulk crystal in our DFT code, 2 runs (2 atoms): 5 s each on 16 vCPUs (AMD EPYC).", "HSE06 band edges of a bulk crystal in our DFT code (2 atoms): 7 s on 16 vCPUs (AMD EPYC)."]}